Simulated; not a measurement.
{"formula": "BaCaMgAs2", "space_group": "Cmc2_1", "property": "lattice thermal conductivity", "of": {"temperature_K": 300}, "method": {"name": "the phonons' Boltzmann equation with three-phonon, four-phonon and isotope scattering, and wave-like tunnelling between branches, on forces from r²SCAN+rVV10", "program": "The DFT code, phono3py 4.13 and FourPhonon 1.3, with our own scripts for the force constants", "known_error": "In our test of r²SCAN near 300 K on 44 crystals that are bonded in three dimensions, it lay typically 13% above single crystals' measured values and 50% above polycrystals', and one in ten was off by a factor of 2."}, "notes": ["The crystal is taken as perfectly ordered, and any mixing of its elements on one kind of site, as in a solid solution, would usually lower the conductivity, and greatly if their masses differ widely.", "The conductivity is a mean over directions, for the perfect lattice as it is at 0 K, whether or not that survives to this temperature.", "The force constants were fitted to the forces in 142 randomly displaced supercells, with Born charges found by perturbation theory with r²SCAN.", "The strongest bonds set the cubic forces' share, which says little of a loosely held atom.", "The carriers' medians are weighted by the heat that each mode carries, and that of the free path needn't be the product of the other two. These medians follow whichever modes still carry the heat, so more scattering can raise them.", "Branches are counted from the lowest at each wavevector.", "The phonons' mesh has 810 wavevectors, and a listed mode's share of the heat is that of all its equivalent wavevectors together. The modes nearest Γ also stand for the longer waves that the mesh misses, so their shares, and those of the lowest frequencies, depend on the mesh.", "Tunnelling between branches is in the conductivity, and is left out of the shares of the heat and of the medians.", "An element's sites are numbered in the order in which the structure lists them.", "Wavevectors q are in the reciprocal axes of the conventional cell. After ≡ comes the shortest equivalent one."], "caution": "The crystal's structure or ground state is in some doubt; see the notes after the results.", "structure": {"cell": {"a": 4.451, "b": 17.702, "c": 7.095}, "sites": [["Ba", "4a", 0, 0.1983, 0], ["Ca", "4a", 0, 0.0257, 0.2939], ["Mg", "4a", 0, 0.4071, 0.127], ["As", "4a", 0, 0.1631, 0.5312], ["As", "4a", 0, 0.4455, 0.5034]], "relaxed_in": "r²SCAN+rVV10", "starting_structure": "a calculated one from the Open Quantum Materials Database"}, "values": {"conductivity_W_per_m_K": 2.3, "conductivity_by_axis_W_per_m_K": {"a": 3.0, "b": 1.9, "c": 2.1}, "isotopically_pure_conductivity_W_per_m_K": 2.3, "conductivity_in_100_nm_grains_W_per_m_K": 1.6, "conductivity_by_axis_within_one_100_nm_grain_W_per_m_K": {"a": 2.1, "b": 1.2, "c": 1.5}, "frequency_below_which_heat_is_carried_in_100_nm_grains_cm-1": {"50%": 58, "90%": 137}, "percent_of_heat_by_the_lowest_three_branches_in_100_nm_grains": 57, "lattice_thermal_diffusivity_mm2_per_s": 1.6, "isochoric_heat_capacity_MJ_per_m3_K": 1.41, "heat_carriers": {"median_free_path_nm": 31, "median_speed_km_per_s": 2.2, "median_lifetime_ps": 12, "percent_of_heat_capacity_that_carries_half_the_heat": 0.88}, "frequency_below_which_heat_is_carried_cm-1": {"50%": 44, "90%": 128}, "percent_of_heat_by_frequency_cm-1": {"0 to 20": 12, "20 to 40": 35, "40 to 60": 17, "60 to 80": 14, "80 to 100": 6, "100 to 120": 4, "120 to 140": 5, "140 to 160": 2, "over 160": 4}, "percent_of_heat_by_branch": {"1": 19, "2": 23, "3": 27, "4": 4, "5": 4, "6": 3, "7 to 30": 20}, "modes_that_carry_the_most_heat": [{"branch": 3, "at": "q = (1/15, 0, 0)", "equivalent_wavevectors": 2, "frequency_cm-1": 24, "speed_km_per_s": 4.7, "lifetime_ps": 57, "percent_of_heat": 3.4}, {"branch": 2, "at": "q = (1/15, 1/3, 1/9)", "equivalent_wavevectors": 8, "frequency_cm-1": 25, "speed_km_per_s": 2.6, "lifetime_ps": 43, "percent_of_heat": 2.8}, {"branch": 3, "at": "q = (0, 1/3, 1/9)", "equivalent_wavevectors": 4, "frequency_cm-1": 35, "speed_km_per_s": 4.2, "lifetime_ps": 29, "percent_of_heat": 2.8}, {"branch": 3, "at": "q = (0, 1/3, 0)", "equivalent_wavevectors": 2, "frequency_cm-1": 28, "speed_km_per_s": 4.4, "lifetime_ps": 34, "percent_of_heat": 2.3}, {"branch": 2, "at": "q = (1/15, 1/3, 0)", "equivalent_wavevectors": 4, "frequency_cm-1": 20, "speed_km_per_s": 2.5, "lifetime_ps": 62, "percent_of_heat": 2.2}, {"branch": 3, "at": "q = (1/15, 0, 1/9)", "equivalent_wavevectors": 4, "frequency_cm-1": 32, "speed_km_per_s": 4.2, "lifetime_ps": 24, "percent_of_heat": 2.1}, {"branch": 3, "at": "q = (1/15, 1/3, 1/9)", "equivalent_wavevectors": 8, "frequency_cm-1": 44, "speed_km_per_s": 4.3, "lifetime_ps": 12, "percent_of_heat": 2.1}, {"branch": 3, "at": "q = (0, 0, 1/9)", "equivalent_wavevectors": 2, "frequency_cm-1": 20, "speed_km_per_s": 3.6, "lifetime_ps": 55, "percent_of_heat": 2.0}], "heat_capacity_weighted_anharmonic_linewidth_percent_of_frequency": 1.5, "cubic_forces_at_classical_thermal_displacements_percent_of_harmonic": 18, "four_phonon_percent_of_heat_carrying_phonons_scattering": 6, "tunnelling_percent_of_conductivity": 4}, "ground_state": {"method": "r²SCAN+rVV10", "program": "dft", "energy_above_hull_meV_per_atom": 0, "magnetic_order": "none"}, "notes_on_the_results": {"notes": ["The conductivity would be 7% higher without four-phonon scattering, and 1% lower in the relaxation-time approximation.", "Our own correction for the longest sound waves, which phono3py's mesh samples poorly, gives 13% of the conductivity.", "The grains' walls are taken to scatter every phonon. The conductivity in grains includes 0.09 W/(m K) of tunnelling, which was calculated again with the walls' scattering added to the modes' widths. The values by axis within one grain include tunnelling.", "Tunnelling isn't calculated again for the mean values without four-phonon scattering and with one isotope of each element, but is held at 0.09 W/(m K).", "By the fitted force constants, the lowest optical mode at Γ is 65 cm⁻¹, moving the atoms mostly along c, with 62% of its kinetic energy on Ba and 26% on As (15% on As2 and 11% on As1); and the lowest mode of the waves that double the cell, at the zone-boundary point q = (1, 0, 0) ≡ (0, 1, 0), is 40 cm⁻¹, moving the atoms mostly along c, with 60% of its kinetic energy on As (35% on As2 and 25% on As1), 18% on Ca, 12% on Ba and 11% on Mg. Under 40 cm⁻¹ the fit can be off by tens of cm⁻¹, and can hide a weak instability. A mode can be low because its atoms are heavy, so these shares needn't show which atom is held most loosely.", "A separate calculation of its harmonic spectrum, by frozen waves, found no imaginary mode at its own wavevectors.", "The remaining notes are on the crystal's structure and ground state.", "At its size, the gap in r²SCAN+rVV10 is typically 20 to 40% too narrow, by our tests, and can be under half the real one."]}, "run_times": {"this_property": ["Drawing of randomly displaced supercells: 1 s on 4 vCPUs (AMD EPYC).", "r²SCAN+rVV10 single point, 146 runs: from 8 s (30 atoms, 2×2×2 k-mesh) to 23 s (50 atoms, 12 k-points) on 16 vCPUs, summing to 30 min.", "r²SCAN DFPT permittivity and Born charges with their ground state (10 atoms, 120 k-points, further k-points of its own for the field's response): 36 s on 16 vCPUs (AMD EPYC).", "phono3py and FourPhonon, phonon Boltzmann transport with three-phonon scattering and randomly sampled four-phonon processes, after a fit of force constants to given forces (10 atoms, 810 three-phonon q-points): 2.9 min on 16 vCPUs (Intel Xeon).", "Together these used 8.8 vCPU-hours."]}}